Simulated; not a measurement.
{"material": "amorphous SiO₂/largely crystalline HfO₂ with an oxide layer of 75% Sc and 25% Zr", "family": "dipole layers between amorphous silica and largely crystalline hafnia", "design": {"dopant": "Sc", "codopant": "Zr", "share": 25}, "added_cations_1e14_per_cm2": {"Sc": 5.44, "Zr": 1.81}, "method": "Learned potentials made this structure. NEP89 quenched the two films, and PET-MAD relaxed them, and then, with every mass set to 25 u, melted the middle of the stack at 5000 K, held it at 3200 K for 4.5 ps, cooled it to 1400 K in 9 ps and then to 100 K, and relaxed it. r²SCAN at 500 eV (PAW, Γ point, dipole correction) then relaxed it for up to 12 steps, towards 0.12 eV/Å. Atoms tagged 0 stayed where the potentials put them, and those tagged 2 moved as one body. The undoped stacks' and crystalline oxides' values were calculated beforehand in the DFT code, with the same PAW files. A threshold shift is the vacuum step of a blank, which is the same stack with a layer of HfO₂, less this stack's.", "check_against_measurements": "This method missed its check: for six elements, differences between mean shifts were 0.32 V off, where 0.25 was allowed and predicting no change gives 0.44. That supports a large change's direction, and not its size. The other quantities are unchecked. Measured with Sc alone, in other stacks: −0.05 V for a whole film of its oxide, with fixed charge taken out (Adachi et al., ECS Transactions 11(4), 157, 2007). No measured shift was compared for Zr.", "limits": "There is no silicon channel, gate metal or fixed charge, and the layer was put at the interface by hand. The potentials have no explicit long-range electrostatics. PET-MAD's energies favour large dipoles more than r²SCAN's do, so it probably exaggerates differences between layers. The slab's free faces can set its gap. The melt's height is fixed by an assumed volume for each oxide, which the added thickness mostly repeats.", "note": "This is one small glass. Its step scatters from glass to glass by 0.6 to 1.2 V, depending on the layer, so only the mean of many is a prediction. A state's shares are as the DFT code divides it among the atoms, and another division would give other shares.", "zero_of_the_shifts": "The blank only adds HfO₂ to HfO₂, which should shift nothing, yet its vacuum step lies 0.26 ± 0.05 V from that of the stack with no layer, for an unknown cause. So the zero of these shifts is unsure by about that much, and those from the blank were mostly more negative than the measured ones. This layer's mean shift is negative from the blank and positive from the stack with no layer, so the calculation doesn't show which way it moves a threshold.", "threshold_shift_of_all_cells_V": {"mean": -0.124, "standard_error": 0.065, "cells": 127, "mean_from_the_stack_with_no_layer": 0.14}, "r2SCAN": {"vacuum_step_hafnia_less_silica_eV": -1.89, "slab_gap_eV": 3.972, "highest_filled_state_shares": {"O": 0.94, "Si": 0.02, "Hf": 0.01, "Sc": 0.01, "Zr": 0.01}, "lowest_empty_state_shares": {"O": 0.39, "Si": 0.0, "Hf": 0.61, "Sc": 0.0, "Zr": 0.0}, "threshold_shift_V": 0.624, "largest_force_left_eV_per_angstrom": 0.07, "dopants": {"Sc": {"effective_coordination_number": 4.83, "oxygen_bond_angstrom": 2.077, "share_of_its_oxygens_on_Si": 0.48, "share_of_its_oxygens_on_Hf": 0.48}, "Zr": {"effective_coordination_number": 5.29, "oxygen_bond_angstrom": 2.069, "share_of_its_oxygens_on_Si": 0.36, "share_of_its_oxygens_on_Hf": 0.36}}, "Si_O_Si_bridges": 41, "oxygens_on_one_Si": 14, "O_O_bonds": 0}, "structure_from_the_learned_potentials": {"cell_angstrom": [10.5, 10.5, 29.0], "elements": "O O Si O O O O O O Si Si O Si Si Si O O O Si O O O Si O O O Si Si O O Si O O O Si O Si O O Si O O O O O Si O Si O Si Si O O Si Si Si O O O O O Si O O O O Si Si O O O O Hf O O Hf Hf O O Hf O O O Hf O O O O O O O O O Hf O O O Hf Hf O O Hf O Hf O O Hf O Hf O Hf O O O Hf O Hf Hf O O O O O Hf Hf O Hf Hf Hf Hf O O O O O O Hf O O O O Hf O O O O Sc O Sc O O O O O O Zr O O Sc O Zr O Sc Sc Sc", "tags": "011110111000001011111011111000010110111000100010011000110110111011010101211221211111222112112222112221111222212121111222221121121111112211222222111111111111111111111", "positions_angstrom": [[4.499, 5.243, 8.26], [1.788, 2.009, 9.845], [6.96, 4.68, 14.546], [10.458, 6.502, 15.052], [4.129, 4.84, 12.91], [5.368, 9.921, 8.09], [8.116, 5.224, 15.53], [8.982, 0.617, 9.983], [0.148, 6.411, 10.241], [0.792, 3.009, 8.91], [7.914, 2.068, 6.636], [8.447, 5.785, 8.769], [2.76, 0.124, 5.896], [0.438, 2.083, 6.126], [9.139, 6.825, 9.835], [2.792, 8.955, 5.482], [1.812, 7.726, 11.993], [9.165, 8.388, 9.274], [1.46, 6.356, 11.214], [8.316, 6.875, 11.248], [0.736, 9.951, 9.772], [0.823, 3.657, 5.741], [5.113, 6.103, 12.514], [5.988, 0.96, 10.122], [9.39, 9.22, 11.702], [7.68, 2.686, 10.951], [2.302, 1.12, 13.206], [3.788, 9.513, 8.283], [1.086, 4.467, 8.192], [6.609, 2.054, 5.631], [2.963, 7.455, 6.313], [3.82, 3.844, 10.476], [4.731, 3.863, 6.006], [7.517, 3.238, 13.993], [4.067, 5.339, 9.853], [4.02, 1.155, 5.477], [3.965, 3.45, 12.048], [1.984, 0.332, 11.844], [4.573, 7.465, 13.239], [8.201, 5.135, 7.312], [9.337, 1.757, 5.883], [6.716, 5.608, 6.743], [10.039, 2.031, 11.97], [8.079, 3.522, 7.34], [2.84, 0.066, 7.515], [6.01, 0.874, 8.505], [2.665, 6.086, 10.13], [5.057, 2.26, 6.163], [9.622, 5.495, 6.542], [9.16, 2.104, 10.646], [6.494, 1.71, 11.489], [3.342, 8.028, 7.79], [1.396, 0.926, 5.435], [5.08, 5.308, 6.731], [1.982, 0.39, 10.222], [9.913, 7.968, 14.809], [7.493, 1.018, 7.827], [3.316, 10.016, 9.787], [1.261, 5.245, 12.418], [1.676, 6.366, 6.33], [6.518, 5.8, 13.377], [8.253, 8.184, 12.226], [9.888, 3.173, 9.661], [4.261, 6.503, 5.932], [5.18, 6.061, 10.873], [0.577, 8.975, 14.282], [0.707, 5.04, 6.679], [9.697, 9.674, 10.159], [0.707, 1.94, 7.708], [2.81, 2.632, 12.837], [5.08, 1.998, 7.776], [6.75, 8.653, 12.419], [9.11, 4.636, 22.026], [5.492, 7.461, 16.175], [7.362, 9.682, 17.992], [3.859, 2.049, 23.131], [7.359, 2.05, 23.133], [2.102, 2.258, 19.544], [5.608, 5.998, 23.506], [2.173, 9.071, 18.044], [2.286, 10.141, 19.747], [5.795, 2.014, 18.913], [8.776, 7.058, 18.864], [9.286, 8.853, 18.212], [0.355, 8.772, 21.75], [9.111, 3.193, 23.555], [3.858, 8.771, 21.747], [2.212, 9.868, 16.232], [9.012, 0.842, 14.954], [3.863, 6.05, 21.547], [4.21, 4.776, 17.799], [8.582, 7.901, 13.849], [7.353, 8.77, 21.748], [9.103, 9.884, 22.033], [7.357, 6.051, 21.547], [9.104, 0.75, 23.505], [0.136, 4.842, 17.744], [0.158, 5.982, 19.347], [5.606, 9.888, 22.036], [7.363, 3.521, 21.739], [2.108, 3.191, 23.549], [0.26, 1.26, 19.287], [5.26, 2.001, 15.564], [5.677, 3.205, 17.174], [9.118, 4.826, 19.996], [0.359, 6.052, 21.546], [5.611, 4.638, 22.024], [5.607, 0.753, 23.512], [0.355, 7.295, 23.136], [9.137, 10.018, 19.906], [3.857, 7.296, 23.136], [3.334, 0.085, 13.95], [9.103, 8.439, 23.56], [5.572, 4.785, 19.998], [9.03, 3.89, 16.718], [4.176, 10.09, 17.805], [7.338, 5.704, 19.429], [0.357, 2.048, 23.13], [2.106, 5.996, 23.502], [3.861, 3.52, 21.737], [2.107, 0.749, 23.503], [0.355, 0.801, 21.546], [7.286, 4.486, 17.902], [7.347, 0.769, 19.438], [7.353, 7.295, 23.137], [2.112, 5.125, 19.608], [2.04, 3.539, 17.799], [2.106, 9.883, 22.031], [5.589, 8.619, 17.785], [4.056, 5.992, 19.392], [5.874, 9.98, 15.315], [8.927, 2.0, 19.246], [0.682, 7.794, 18.592], [2.457, 4.392, 15.958], [3.864, 0.801, 21.548], [2.106, 8.438, 23.558], [3.919, 1.05, 19.345], [0.497, 2.321, 17.471], [7.354, 0.801, 21.549], [0.359, 3.521, 21.735], [5.604, 8.442, 23.565], [2.11, 4.635, 22.024], [9.107, 5.998, 23.504], [5.609, 3.195, 23.55], [5.288, 2.568, 12.127], [6.999, 0.862, 12.773], [6.218, 8.248, 14.266], [10.302, 3.778, 15.058], [9.712, 2.337, 13.807], [5.866, 7.177, 19.131], [9.454, 8.726, 16.188], [5.554, 10.167, 19.95], [1.065, 1.345, 14.246], [3.511, 7.519, 18.12], [3.609, 2.141, 17.499], [1.272, 5.186, 14.455], [5.596, 4.59, 15.496], [2.624, 6.767, 14.839], [4.047, 5.875, 15.989], [7.57, 2.417, 16.581], [6.994, 1.229, 14.766], [0.279, 10.268, 17.875], [2.547, 8.405, 13.607], [0.314, 0.04, 15.661], [4.004, 0.48, 15.864]]}, "structure_after_r2SCAN": {"cell_angstrom": [10.5, 10.5, 29.0], "elements": "O O Si O O O O O O Si Si O Si Si Si O O O Si O O O Si O O O Si Si O O Si O O O Si O Si O O Si O O O O O Si O Si O Si Si O O Si Si Si O O O O O Si O O O O Si Si O O O O Hf O O Hf Hf O O Hf O O O Hf O O O O O O O O O Hf O O O Hf Hf O O Hf O Hf O O Hf O Hf O Hf O O O Hf O Hf Hf O O O O O Hf Hf O Hf Hf Hf Hf O O O O O O Hf O O O O Hf O O O O Sc O Sc O O O O O O Zr O O Sc O Zr O Sc Sc Sc", "tags": "011110111000001011111011111000010110111000100010011000110110111011010101211221211111222112112222112221111222212121111222221121121111112211222222111111111111111111111", "positions_angstrom": [[4.499, 5.243, 8.26], [1.794, 2.014, 9.828], [7.068, 4.652, 14.38], [10.368, 6.521, 14.667], [4.146, 4.84, 12.874], [5.368, 9.921, 8.09], [8.203, 5.182, 15.384], [8.983, 0.651, 9.827], [0.16, 6.482, 10.162], [0.792, 3.009, 8.91], [7.914, 2.068, 6.636], [8.447, 5.785, 8.769], [2.76, 0.124, 5.896], [0.438, 2.083, 6.126], [9.148, 6.866, 9.759], [2.792, 8.955, 5.482], [1.859, 7.698, 11.928], [9.15, 8.408, 9.152], [1.473, 6.364, 11.112], [8.31, 6.912, 11.155], [0.726, 9.949, 9.656], [0.823, 3.657, 5.741], [5.154, 6.081, 12.451], [5.969, 0.965, 10.115], [9.296, 9.291, 11.558], [7.69, 2.692, 10.89], [2.324, 1.112, 13.066], [3.788, 9.513, 8.283], [1.086, 4.467, 8.192], [6.609, 2.054, 5.631], [2.963, 7.455, 6.313], [3.858, 3.847, 10.437], [4.731, 3.863, 6.006], [7.641, 3.194, 13.879], [4.069, 5.345, 9.821], [4.02, 1.155, 5.477], [4.01, 3.451, 11.998], [1.902, 0.291, 11.767], [4.591, 7.374, 13.272], [8.201, 5.135, 7.312], [9.337, 1.757, 5.883], [6.716, 5.608, 6.743], [10.071, 1.957, 11.833], [8.079, 3.522, 7.34], [2.84, 0.066, 7.515], [6.01, 0.874, 8.505], [2.665, 6.085, 10.035], [5.057, 2.26, 6.163], [9.622, 5.495, 6.542], [9.156, 2.103, 10.546], [6.517, 1.718, 11.45], [3.342, 8.028, 7.79], [1.396, 0.926, 5.435], [5.08, 5.308, 6.731], [1.958, 0.383, 10.151], [9.87, 8.011, 14.546], [7.493, 1.018, 7.827], [3.311, 10.014, 9.78], [1.282, 5.189, 12.245], [1.676, 6.366, 6.33], [6.601, 5.745, 13.205], [8.149, 8.256, 12.05], [9.874, 3.216, 9.615], [4.261, 6.503, 5.932], [5.177, 6.08, 10.822], [0.532, 9.014, 14.026], [0.707, 5.04, 6.679], [9.676, 9.704, 10.018], [0.707, 1.94, 7.708], [2.834, 2.61, 12.698], [5.08, 1.998, 7.776], [6.621, 8.641, 12.216], [9.171, 4.606, 21.716], [5.537, 7.432, 15.982], [7.426, 9.678, 17.728], [3.92, 2.019, 22.822], [7.42, 2.02, 22.824], [2.15, 2.244, 19.274], [5.669, 5.969, 23.196], [2.219, 9.046, 17.776], [2.304, 10.126, 19.485], [5.805, 2.008, 18.709], [8.84, 7.026, 18.563], [9.34, 8.828, 17.959], [0.416, 8.743, 21.44], [9.172, 3.164, 23.246], [3.919, 8.742, 21.437], [2.269, 9.745, 15.924], [9.084, 0.854, 14.828], [3.923, 6.02, 21.238], [4.255, 4.792, 17.498], [8.465, 8.034, 13.69], [7.414, 8.741, 21.438], [9.164, 9.855, 21.723], [7.417, 6.022, 21.238], [9.165, 0.72, 23.196], [0.215, 4.837, 17.454], [0.213, 5.967, 19.055], [5.667, 9.858, 21.726], [7.424, 3.492, 21.43], [2.168, 3.162, 23.239], [0.328, 1.23, 19.028], [5.316, 2.002, 15.349], [5.701, 3.205, 16.959], [9.177, 4.803, 19.691], [0.42, 6.023, 21.236], [5.672, 4.608, 21.715], [5.668, 0.724, 23.202], [0.416, 7.265, 22.826], [9.201, 10.016, 19.621], [3.918, 7.266, 22.826], [3.413, 0.102, 13.748], [9.164, 8.41, 23.25], [5.629, 4.762, 19.694], [9.094, 3.795, 16.557], [4.175, 10.106, 17.556], [7.393, 5.699, 19.135], [0.418, 2.019, 22.82], [2.167, 5.966, 23.192], [3.922, 3.49, 21.428], [2.168, 0.72, 23.193], [0.416, 0.772, 21.237], [7.334, 4.437, 17.658], [7.404, 0.784, 19.114], [7.414, 7.266, 22.827], [2.169, 5.098, 19.312], [2.078, 3.547, 17.523], [2.167, 9.854, 21.721], [5.627, 8.651, 17.553], [4.124, 5.986, 19.094], [5.906, 9.967, 15.227], [9.0, 1.996, 18.986], [0.732, 7.784, 18.339], [2.508, 4.361, 15.694], [3.925, 0.772, 21.239], [2.167, 8.409, 23.249], [3.955, 1.046, 19.078], [0.523, 2.317, 17.216], [7.415, 0.772, 21.24], [0.42, 3.492, 21.426], [5.665, 8.413, 23.255], [2.171, 4.606, 21.715], [9.168, 5.968, 23.194], [5.67, 3.166, 23.241], [5.355, 2.607, 12.125], [7.047, 0.818, 12.68], [6.234, 8.272, 14.132], [10.342, 3.775, 14.884], [9.759, 2.331, 13.654], [5.933, 7.166, 18.854], [9.482, 8.723, 15.962], [5.621, 10.111, 19.635], [1.133, 1.358, 14.142], [3.572, 7.551, 17.918], [3.65, 2.14, 17.241], [1.252, 5.201, 14.264], [5.691, 4.549, 15.29], [2.55, 6.792, 14.749], [4.103, 5.853, 15.652], [7.59, 2.305, 16.472], [7.061, 1.186, 14.665], [0.35, 10.252, 17.606], [2.535, 8.444, 13.539], [0.353, 0.02, 15.468], [4.04, 0.502, 15.65]]}, "run_times": ["melt and quench of 2 cells with the learned potential PET-MAD, 64 runs (165 atoms): 1,986 to 4,777 s each on 4 vCPUs (AMD EPYC, Intel Xeon).", "r²SCAN relaxation, 128 runs (165 atoms): 116 to 967 s each on 16 vCPUs (AMD EPYC, Intel Xeon).", "HSE06 single point, 4 runs (165 atoms): 430 to 681 s each on 16 vCPUs (AMD EPYC)."]}